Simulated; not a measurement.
{"fragment": "Pt(CH2)(CH3)", "formula": "PtC2H5", "face": "Pt(111)", "about": "Part of a network of reactions for the thermal atomic layer deposition of Pt on itself. The slab was cut from the crystal at rev-vdW-DF2's lattice (a = 3.954 Å), and is 6.8 Å thick, with its lowest 50% of atoms held. In rev-vdW-DF2's tests of this slab with Cl, CO and an adatom, a finer k-mesh than the energies' moved an energy of adsorption by up to 0.02 eV (1.5%), a wider cell (where the site was the same) by 0.03 eV (1.7%), and more held layers by 0.04 eV (2.7%), where the percentages are of those energies' mean size.", "method": "Plane-wave PAW DFT. rev-vdW-DF2 made the structures and vibrations, from starts that learned potentials proposed, and r²SCAN+rVV10, optB88-vdW and RPBE are single points on those structures. optB88-vdW is close kin to rev-vdW-DF2, so their agreement shows little, and RPBE has no dispersion, so it binds large fragments too weakly. A star marks what is adsorbed. Each fragment is alone in its cell on a clean face, where a film that grows is crowded and rough. Energies are electronic, with no zero-point energy unless they say so. The slab is Pt76, with its lowest 38 atoms held, in a cell of 1.29 nm² by 25 Å, with a dipole correction. Its k-mesh is 2×2 shifted for structures and 3×3 shifted for energies, which are extrapolated from a Gaussian smearing of 0.2 eV. Each energy had a search for lower electronic states. rev-vdW-DF2's also tested for a magnet, and the other methods have spin only where it found one. Free molecules and solids were relaxed in rev-vdW-DF2 too, in cells and meshes of their own, and each method has one cutoff for them and the slab. Atoms count as bonded within 1.22 times the sum of their covalent radii plus 0.1 Å, and hollows of different stacking aren't told apart. Wavenumbers are with the slab held still, so by the reduced mass the stretch of a bond to one of its atoms is too low, by up to about half where that atom is much the lighter.", "search": "The learned potential PET-MAD relaxed 112 starts, which were made by docking it at random sites. It then tried 64 changes to the lowest. Another learned potential relaxed 144 more starts. DFT relaxed 2 of the proposed structures.", "known_errors": ["Against 9 binding energies of H, O and small molecules on Ru, Rh and Ir, derived from measurements, the mean absolute error was 0.33 eV (29% of the mean size) in rev-vdW-DF2, 0.49 (43%) in r²SCAN+rVV10, 0.33 (29%) in optB88-vdW and 0.29 (25%) in RPBE. In rev-vdW-DF2, all of them were too strong. RPBE's error is mostly that of NH₃ and two alkanes, which it binds too weakly or not at all. In rev-vdW-DF2, 7 differences between them of over 0.2 eV (0.61 on average) were 25% off, and 100% had the right sign. So rev-vdW-DF2 missed our pass mark (0.2 eV and 25%, with differences under 50% off and 85% right in sign). Trends between faces are barely tested. No measured case had a halogen, a precursor or a large ligand, or was on Mo or a compound.", "In all 26 whole reactions that were checked against tabulated enthalpies (of metal halides, carbonyls and RuO₄), all four methods put the way from the gaseous precursor to the film too far uphill, by a mean 1.6 to 1.9 eV a molecule (47% to 57% of the mean size). Their spread doesn't show this error, and how it's shared among the steps is unknown.", "A random 75 early fragments were searched again, about three times as hard and from another seed. In rev-vdW-DF2 that found a state over 0.1 eV lower (3% of a mean formation energy) in 6 of them, by at most 0.8 eV. The larger ones among them had had about 50 to 65 starts on PET-MAD, where later ones have 112."], "first_starts_that_became_something_else_on_PET-MAD": {"Pt(CH2)* + CH3*": 6}, "formation_energy_eV": {"reaction": "Pt(solid) + 2 CH4(g) → Pt(CH2)(CH3)* + 1.5 H2(g)", "rev-vdW-DF2": 1.47, "r²SCAN+rVV10": 1.37, "optB88-vdW": 1.45, "RPBE": 2.05, "range": "0.68 eV, 43% of their mean size (0.10 eV without RPBE)", "signs": "agree"}, "in_rev-vdW-DF2": {"bonded": "Pt to 3 Pt; C to 1 Pt", "bonds_to_the_slab_Å": {"Pt1–Pt(s)": [2.6, 2.6, 2.8], "C2–Pt(s)": [2.04]}, "own_bonds_Å": {"Pt1–C2": 1.96, "C2–H3": 1.1, "C2–H4": 1.1, "Pt1–C5": 2.03, "C5–H6": 1.1, "C5–H7": 1.1, "C5–H8": 1.1}, "bader_charge_e": 0.13, "bader_charges_e": {"Pt1": 0.21, "C2": -0.15, "H3": 0.07, "H4": 0.07, "C5": -0.16, "H6": 0.04, "H7": 0.03, "H8": 0.03}, "work_function_eV": {"clean": 5.95, "with_it": 5.32}, "d_band_centre_of_the_bonded_atoms_when_clean_eV": -2.18, "largest_move_of_a_slab_atom_Å": 0.19, "wavenumbers_cm-1": "52 64 87 101 118 124 146 458 541 611 684 700 719 772 904 1154 1315 1368 1370 2917 2929 3003 3025 3026", "structure_Å": "Pt1 0.00 0.00 2.04; C2 -1.16 1.58 2.21; H3 -0.63 2.43 2.67; H4 -2.13 1.33 2.67; C5 0.69 -0.93 3.71; H6 1.30 -1.78 3.36; H7 -0.16 -1.29 4.30; H8 1.31 -0.23 4.28; Pt(s) -0.94 -1.29 -0.01; Pt(s) -1.24 1.68 0.18; Pt(s) 1.51 0.54 -0.01"}, "run_times": ["a search for a fragment's poses with the learned potential PET-MAD (84 atoms): 677 s on 16 vCPUs (Intel Xeon).", "relaxations with a learned potential, and not DFT (84 atoms): 18 s on one shared H100.", "rev-vdW-DF2 relaxation of a slab, 3 runs (76 to 84 atoms): 85 to 429 s each on 16 vCPUs (AMD EPYC, Intel Xeon).", "rev-vdW-DF2 single point on a slab, with a search for lower electronic states, 3 runs (76 to 84 atoms): 26 to 1,474 s each on 16 vCPUs (AMD EPYC, Intel Xeon).", "r²SCAN+rVV10 single point on a slab, with a search for lower electronic states, 2 runs (76 to 84 atoms): 201 to 370 s each on 16 vCPUs (AMD EPYC).", "optB88-vdW single point on a slab, with a search for lower electronic states, 2 runs (76 to 84 atoms): 106 to 121 s each on 16 vCPUs (AMD EPYC).", "RPBE single point on a slab, with a search for lower electronic states, 2 runs (76 to 84 atoms): 61 to 88 s each on 16 vCPUs (AMD EPYC, Intel Xeon).", "rev-vdW-DF2 force constants of an adsorbate by finite differences in the DFT code, 2 runs (84 atoms): 869 to 1,089 s each on 16 vCPUs (Intel Xeon)."]}